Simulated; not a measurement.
{"formula": "Cs3InSe3", "space_group": "C2/m", "property": "spin–orbit splittings at the band edges", "method": {"name": "r²SCAN with spin–orbit coupling", "program": "dft", "known_error": "In our tests on 11 semiconductors with no atom heavier than tellurium, r²SCAN's split-off energies were typically 5% under the measured ones (in Carrier and Wei, arXiv:cond-mat/0403409), while its gaps are usually too narrow, and its spin splittings have had only one test against measurement (Sakano et al., arXiv:1205.3005)."}, "notes": ["The bands, and so the gap, were made self-consistent with spin–orbit coupling, with no atom moved.", "The crystal has an inversion, which with time reversal keeps every level twofold, so no band's spins are split.", "Coordinates of k are in the reciprocal axes of the conventional cell.", "The remaining notes are on the crystal's structure and ground state.", "The gap in r²SCAN+rVV10 is typically 20 to 30% too narrow, by our tests."], "structure": {"cell": {"a": 9.621, "b": 14.091, "c": 8.624, "beta": 103.2}, "sites": [["Cs", "4g", 0, 0.1714, 0], ["Cs", "4h", 0, 0.2542, 0.5], ["Cs", "4i", 0.3883, 0, 0.1482], ["In", "4i", 0.1686, 0, 0.6541], ["Se", "4i", 0.107, 0, 0.338], ["Se", "8j", 0.2057, 0.3508, 0.2173]], "relaxed_in": "r²SCAN+rVV10", "starting_structure": "a calculated one, made by putting other elements into a structure from the Materials Project or the Crystallography Open Database and relaxing it with the learned potential PET-OMat"}, "values": {"r²SCAN_gap_without_the_coupling_eV": 2.53, "r²SCAN_gap_with_the_coupling_eV": 2.49, "valence_top_at": "zone-boundary point k = (0, 1, 0)", "conduction_bottom_at": "Γ", "valence_spin_splitting_meV": 0, "valence_spin_splitting_coefficient_α_eV_Å": 0, "conduction_spin_splitting_meV": 0, "conduction_spin_splitting_coefficient_α_eV_Å": 0}, "ground_state": {"method": "r²SCAN+rVV10", "program": "dft", "energy_above_hull_meV_per_atom": 0, "magnetic_order": "none"}, "notes_on_the_results": {"notes": ["Without the coupling, neither edge is a threefold level that lies clear of the other bands, so no split-off energy is given."]}, "run_times": {"this_property": ["r²SCAN single point (14 atoms, 16 k-points): 14 s on 4 vCPUs (Intel Xeon).", "r²SCAN single point (14 atoms, 84 k-points): 9 s on 16 vCPUs (AMD EPYC).", "r²SCAN single point with band energies (14 atoms, 16 k-points, bands at 51 k-points): 17 s on 16 vCPUs (Intel Xeon).", "r²SCAN single point with band energies (14 atoms, 16 k-points, bands at 10 k-points): 24 s on 4 vCPUs (Intel Xeon).", "r²SCAN+SOC single point with band energies (14 atoms, 16 k-points, with a search for the band edges over many further k-points): 26 s on 16 vCPUs (Intel Xeon).", "Together these used 16 vCPU-minutes."]}}